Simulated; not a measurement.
{"formula": "Hf5Sn3", "space_group": "P6_3/mcm", "property": "formation and cohesive energy", "units": {"formation energy": "eV per atom", "cohesive energy": "eV per atom"}, "notes": ["The measured volume is a single paper's, mostly at room temperature, and other papers' can differ from it by 1 or 2%.", "These energies are for 0 K, without zero-point motion, and without spin–orbit coupling unless their method names it.", "The starting structure is a measured one from the Crystallography Open Database, with 16 atoms in the primitive cell.", "A method without structure_from relaxed the crystal itself. Its time sums all of its runs on this crystal, with any search of magnetic orders. A method with structure_from starts from that ground state, whose runs its time leaves out, and so does one with relaxed_again_from, which then relaxes the crystal by its own method. Runs on elements and free atoms, which many crystals share, are mostly left out too. Machines differ, so like runs' times can differ severalfold. K-points are counted before symmetry."], "notes_on_several_methods": [{"methods": ["r²SCAN", "r²SCAN+D3", "r²SCAN+D4", "r²SCAN, corrected for spin–orbit coupling"], "note": "r²SCAN puts grey tin, the reference for Sn, too far below white tin, so a metal's formation energy can be about 0.1 eV too high for each Sn atom."}, {"methods": ["r²SCAN in our DFT code", "r²SCAN in VASP 6.6.1", "r²SCAN+rVV10", "r²SCAN+rVV10, corrected for spin–orbit coupling", "r²SCAN, corrected for spin–orbit coupling"], "note": "In tests, the formation energies of hafnium's oxides and nitrides differed by up to 0.07 eV per atom between programs that used the same functional."}], "calculated": {"learned potentials": [{"method": "MACE-MPA-0 (a learned potential that was trained on PBE), at its own relaxed structure and not DFT's", "program": "UPET 0.3.1; MACE 0.3.16; ASE 3.30", "values": {"formation energy": -0.391}, "vCPU_hours": 0.43, "longest_run": "The learned potentials MACE-MPA-0, PET-MAD, PET-OMat and PET-OMATPES, relaxation in each (33 atoms): 38 s on 4 vCPUs (Intel Xeon)", "time_is_shared_with": ["PET-MAD", "PET-OMATPES", "PET-OMat"]}, {"method": "PET-MAD (a learned potential that was trained on r²SCAN), at its own relaxed structure and not DFT's", "program": "UPET 0.3.1; MACE 0.3.16; ASE 3.30", "values": {"formation energy": -0.424}, "vCPU_hours": 0.43, "longest_run": "The learned potentials MACE-MPA-0, PET-MAD, PET-OMat and PET-OMATPES, relaxation in each (33 atoms): 38 s on 4 vCPUs (Intel Xeon)", "time_is_shared_with": ["PET-OMATPES", "PET-OMat", "MACE-MPA-0"]}, {"method": "PET-OMat (a learned potential that was trained on PBE), at its own relaxed structure and not DFT's", "program": "UPET 0.3.1; MACE 0.3.16; ASE 3.30", "values": {"formation energy": -0.372}, "vCPU_hours": 0.43, "longest_run": "The learned potentials MACE-MPA-0, PET-MAD, PET-OMat and PET-OMATPES, relaxation in each (33 atoms): 38 s on 4 vCPUs (Intel Xeon)", "time_is_shared_with": ["PET-MAD", "PET-OMATPES", "MACE-MPA-0"]}, {"method": "PET-OMATPES (a learned potential that was trained on r²SCAN), at its own relaxed structure and not DFT's", "program": "UPET 0.3.1; MACE 0.3.16; ASE 3.30", "values": {"formation energy": -0.434}, "vCPU_hours": 0.43, "longest_run": "The learned potentials MACE-MPA-0, PET-MAD, PET-OMat and PET-OMATPES, relaxation in each (33 atoms): 38 s on 4 vCPUs (Intel Xeon)", "time_is_shared_with": ["PET-MAD", "PET-OMat", "MACE-MPA-0"]}], "the local density approximation": [{"method": "LDA", "program": "our DFT code", "notes": ["Its PAW files were made for PBE, and in tests two programs' LDA formation energies typically differed by 0.01 eV per atom, and by 0.02 in oxides."], "values": {"formation energy": -0.457}, "volume_above_measured_percent": -4.8, "vCPU_hours": 0.2, "longest_run": "Our DFT code, LDA single point (16 atoms, 175 k-points, spin-polarised, light settings): 32 s on 4 vCPUs (Intel Xeon)"}], "GGAs": [{"method": "AM05", "program": "VASP 6.6.1", "values": {"formation energy": -0.46}, "volume_above_measured_percent": -2.5}, {"method": "BLYP", "program": "our DFT code", "values": {"formation energy": -0.182}, "volume_above_measured_percent": 5.7, "vCPU_hours": 0.61, "longest_run": "Our DFT code, BLYP single point (16 atoms, 96 k-points, spin-polarised, light settings): 40 s on 4 vCPUs (AMD EPYC)"}, {"method": "PBE", "program": "VASP 6.6.1", "values": {"formation energy": -0.374}, "volume_above_measured_percent": 1.5}, {"method": "PBE", "program": "our DFT code", "values": {"formation energy": -0.373}, "volume_above_measured_percent": 1.7, "vCPU_hours": 0.22, "longest_run": "Our DFT code, PBE single point (16 atoms, 36 k-points, spin-polarised): 22 s on 4 vCPUs (Intel Xeon)"}, {"method": "PBEsol", "program": "our DFT code", "values": {"formation energy": -0.446}, "volume_above_measured_percent": -2.1, "vCPU_hours": 0.25, "longest_run": "Our DFT code, PBEsol single point (16 atoms, 324 k-points): 37 s on 4 vCPUs (Intel Xeon)"}, {"method": "PBEsol", "program": "VASP 6.6.1", "values": {"formation energy": -0.446}, "volume_above_measured_percent": -2.2}, {"method": "revPBE", "program": "our DFT code", "values": {"formation energy": -0.346}, "volume_above_measured_percent": 3.3, "vCPU_hours": 0.25, "longest_run": "Our DFT code, revPBE single point (16 atoms, 324 k-points): 42 s on 4 vCPUs (Intel Xeon)"}, {"method": "RPBE", "program": "our DFT code", "values": {"formation energy": -0.335}, "volume_above_measured_percent": 4.0, "vCPU_hours": 0.84, "longest_run": "Our DFT code, RPBE single point (16 atoms, 96 k-points, spin-polarised, light settings): 80 s on 4 vCPUs (Intel Xeon)"}], "GGAs with dispersion forces": [{"method": "BEEF-vdW", "program": "VASP 6.6.1", "values": {"formation energy": -0.323}, "volume_above_measured_percent": 1.6}, {"method": "optB86b-vdW", "program": "VASP 6.6.1", "values": {"formation energy": -0.404}, "volume_above_measured_percent": -0.9}, {"method": "optB88-vdW", "program": "VASP 6.6.1", "values": {"formation energy": -0.348}, "volume_above_measured_percent": 0.5}, {"method": "PBE+D3", "program": "our DFT code", "values": {"formation energy": -0.432}, "volume_above_measured_percent": -1.4, "vCPU_hours": 0.28, "longest_run": "Our DFT code, PBE+D3 single point (16 atoms, 324 k-points): 42 s on 4 vCPUs (Intel Xeon)"}, {"method": "rev-vdW-DF2", "program": "VASP 6.6.1", "values": {"formation energy": -0.395}, "volume_above_measured_percent": -0.7}, {"method": "revPBE+D3", "program": "our DFT code", "values": {"formation energy": -0.455}, "volume_above_measured_percent": -2.2, "vCPU_hours": 0.33, "longest_run": "Our DFT code, revPBE+D3 single point with band energies (16 atoms, 175 k-points, bands at 78 k-points): 46 s on 16 vCPUs (AMD EPYC)"}, {"method": "rVV10", "program": "VASP 6.6.1", "values": {"formation energy": -0.295}, "volume_above_measured_percent": 2.7}, {"method": "vdW-DF-cx", "program": "VASP 6.6.1", "values": {"formation energy": -0.431}, "volume_above_measured_percent": -2.0}, {"method": "vdW-DF2", "program": "VASP 6.6.1", "values": {"formation energy": -0.107}, "volume_above_measured_percent": 7.5}, {"method": "vdW-DF3-opt2", "program": "VASP 6.6.1", "values": {"formation energy": -0.395}, "volume_above_measured_percent": -0.9}, {"method": "BEEF-vdW, with its ensemble's spread", "program": "VASP 6.6.1", "relaxed_again_from": "r²SCAN", "uncertainty_of_the_calculation": {"formation energy": 0.15}, "values": {"formation energy": -0.323}}], "meta-GGAs": [{"method": "MS2", "program": "VASP 6.6.1", "values": {"formation energy": -0.462}, "volume_above_measured_percent": -2.3}, {"method": "OFR2", "program": "VASP 6.6.1", "notes": ["In our tests this functional took one or more elements, which it isn't run on, to energies that seem too low by over 0.1 eV per atom. A compound could do the same."], "values": {"formation energy": -0.406}, "volume_above_measured_percent": -1.7}, {"method": "r²SCAN", "program": "our DFT code", "values": {"formation energy": -0.433, "cohesive energy": 5.63}, "volume_above_measured_percent": 0.2, "vCPU_hours": 0.36, "longest_run": "Our DFT code, r²SCAN single point (16 atoms, 150 k-points, spin-polarised, light settings): 39 s on 4 vCPUs (Intel Xeon)"}, {"method": "r²SCAN", "program": "VASP 6.6.1", "values": {"formation energy": -0.438, "cohesive energy": 5.66}, "volume_above_measured_percent": -0.1}, {"method": "r²SCAN", "program": "ABINIT 10.8.3", "values": {"formation energy": -0.433}, "volume_above_measured_percent": 0.2}, {"method": "r²SCAN+D3", "program": "our DFT code", "values": {"formation energy": -0.47}, "volume_above_measured_percent": -1.2, "vCPU_hours": 0.41, "longest_run": "Our DFT code, r²SCAN+D3 single point (16 atoms, 150 k-points, spin-polarised, light settings): 53 s on 4 vCPUs (Intel Xeon)"}, {"method": "r²SCAN+D4", "program": "our DFT code", "values": {"formation energy": -0.45}, "volume_above_measured_percent": -0.4, "vCPU_hours": 0.27, "longest_run": "Our DFT code, r²SCAN+D4 single point (16 atoms, 150 k-points, spin-polarised, light settings): 40 s on 4 vCPUs (Intel Xeon)"}, {"method": "r²SCAN+rVV10", "program": "our DFT code", "values": {"formation energy": -0.472, "cohesive energy": 5.95}, "volume_above_measured_percent": -0.9, "vCPU_hours": 0.48, "longest_run": "Our DFT code, r²SCAN+rVV10 single point (16 atoms, 150 k-points, spin-polarised, light settings): 27 s on 16 vCPUs (AMD EPYC)"}, {"method": "r²SCAN+rVV10, corrected for spin–orbit coupling", "program": "our DFT code", "structure_from": "r²SCAN+rVV10", "spin_orbit_shift_from": {"formation energy": "r²SCAN+rVV10+SOC in our DFT code", "cohesive energy": "r²SCAN+rVV10+SOC in our DFT code"}, "values": {"formation energy": -0.475}, "vCPU_hours": 0.22, "longest_run": "Our DFT code, r²SCAN+rVV10+SOC single point with density of states (16 atoms, 80 k-points, 640-point k-mesh for the density of states): 50 s on 16 vCPUs (AMD EPYC)"}, {"method": "r²SCAN, corrected for spin–orbit coupling", "program": "our DFT code", "structure_from": "r²SCAN", "spin_orbit_shift_from": {"formation energy": "r²SCAN+SOC in our DFT code", "cohesive energy": "r²SCAN+SOC in our DFT code"}, "values": {"formation energy": -0.435}, "vCPU_hours": 0.2, "longest_run": "Our DFT code, r²SCAN+SOC single point with density of states (16 atoms, 80 k-points, 640-point k-mesh for the density of states): 44 s on 16 vCPUs (AMD EPYC)"}], "hybrid functionals": [{"method": "B3LYP", "program": "our DFT code", "values": {"formation energy": -0.281}, "volume_above_measured_percent": 3.3, "vCPU_hours": 3.3, "longest_run": "Our DFT code, B3LYP relaxation (16 atoms, 45 k-points, 5 steps): 5.7 min on 32 vCPUs (AMD EPYC)"}, {"method": "HSE06", "program": "our DFT code", "values": {"formation energy": -0.464}, "volume_above_measured_percent": 0.3, "vCPU_hours": 2.0, "longest_run": "Our DFT code, HSE06 relaxation (16 atoms, 45 k-points, 4 steps): 2.8 min on 32 vCPUs (AMD EPYC)"}, {"method": "HSE06", "program": "VASP 6.6.1", "values": {"formation energy": -0.446}, "volume_above_measured_percent": -0.3}, {"method": "HSE06+D3", "program": "our DFT code", "values": {"formation energy": -0.579}, "volume_above_measured_percent": -4.0, "vCPU_hours": 5.8, "longest_run": "Our DFT code, HSE06+D3 relaxation (16 atoms, 45 k-points, 5 steps): 10 min on 32 vCPUs (Intel Xeon)"}, {"method": "HSEsol", "program": "our DFT code", "values": {"formation energy": -0.515}, "volume_above_measured_percent": -2.2, "vCPU_hours": 3.2, "longest_run": "Our DFT code, HSEsol relaxation (16 atoms, 45 k-points, 5 steps): 5.5 min on 32 vCPUs (Intel Xeon)"}, {"method": "PBE0", "program": "our DFT code", "values": {"formation energy": -0.465}, "volume_above_measured_percent": 0.2, "vCPU_hours": 2.4, "longest_run": "Our DFT code, PBE0 relaxation (16 atoms, 45 k-points, 4 steps): 3.9 min on 32 vCPUs (AMD EPYC)"}, {"method": "r²SCAN0", "program": "our DFT code", "values": {"formation energy": -0.501}, "volume_above_measured_percent": -0.4, "vCPU_hours": 2.9, "longest_run": "Our DFT code, r²SCAN0 relaxation (16 atoms, 45 k-points, 4 steps): 4.9 min on 32 vCPUs (AMD EPYC)"}, {"method": "r²SCANh", "program": "our DFT code", "values": {"formation energy": -0.462}, "volume_above_measured_percent": -0.1, "vCPU_hours": 1.9, "longest_run": "Our DFT code, r²SCANh relaxation (16 atoms, 45 k-points, 4 steps): 3.0 min on 32 vCPUs (AMD EPYC)"}, {"method": "HSE06, corrected for spin–orbit coupling", "program": "our DFT code", "structure_from": "HSE06", "spin_orbit_shift_from": {"formation energy": "r²SCAN+SOC in our DFT code"}, "values": {"formation energy": -0.466}, "vCPU_hours": 0.32, "longest_run": "Our DFT code, r²SCAN+SOC single point with density of states (16 atoms, 80 k-points, 640-point k-mesh for the density of states): 73 s on 16 vCPUs (AMD EPYC)"}], "the RPA": [{"method": "RPA", "program": "VASP 6.6.1", "structure_from": "r²SCAN", "qualified_as": {"formation energy": "from white Sn"}, "uncertainty_of_the_calculation": {"formation energy": 0.04, "cohesive energy": 0.17}, "notes": ["The RPA's orbitals, r²SCAN's and not PBEsol's, were chosen here partly because they matched measured energies and volumes slightly better, in tests that may have included this crystal."], "values": {"formation energy": -0.43, "cohesive energy": 5.63}}]}, "without_a_value": [{"methods": ["SCAN in VASP"], "why": "It gave no result. The electrons did not reach self-consistency."}, {"methods": ["revTPSS in VASP"], "why": "Our set-up doesn't run it."}, {"methods": ["r²SCAN-L in VASP"], "why": "Our set-up doesn't run it."}, {"methods": ["AFQMC on cohesion, on r²SCAN in our DFT code"], "why": "Our set-up doesn't run it: AFQMC isn't set up for Hf, for want of an atomic dataset with which its Hartree–Fock and RPA parts are known to be sound."}, {"methods": ["diffusion Monte Carlo on cohesion, on r²SCAN in our DFT code"], "why": "Our set-up doesn't run it: This tool has no energy for a free atom of Hf."}]}